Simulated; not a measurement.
{"defect": "interstitial H", "place": "1.8 Å into the GaN from interface 1, the Ga face, (0001), of GaN under Al₂SiO₅", "stack": "Al₂SiO₅ on GaN(0001)", "series": ["interstitial H in a stack of Al₂SiO₅ on GaN(0001), by its depth at interface 1, the Ga face, (0001), of GaN under Al₂SiO₅"], "model": "The clean cell has 275 atoms and is 11.5 × 11.5 Å in the plane. It repeats 13 Å of GaN and 11 Å of amorphous Al₂SiO₅, with no vacuum. The cell is a periodic stack of 13 Å of GaN(0001), at its own r²SCAN lattice in the plane, and 11 Å of amorphous Al₂SiO₅, of about 2.8 g/cm³. The channel's two faces have 14 Ga–O, 7 N–Al, 5 N–Si, 3 N–H and 1 Ga–H bonds. The film has just enough oxygen to close every shell. The learned potentials NEP89 and PET-MAD melted the film and cooled it over about 110 ps, with restraints that kept the faces' chosen bonds, the layers and a small dipole, and kept it from crystallising. It was chosen from several such quenches for a clean gap and a weak field in the channel, in r²SCAN. r²SCAN made and undid 12 defects in it, to let it settle, and relaxed its atoms and its period. A real interface has many local structures, and this is only one model.", "method": "Plane-wave PAW DFT in our DFT code, with waves that fade out about a cutoff of 510 eV and end at 561, the one k-point (¼, ¼, ¼) and 0.01 eV of Gaussian smearing. The meta-GGA r²SCAN and the screened hybrid HSE06 each relaxed all the atoms, at a fixed lattice. The learned potential PET-MAD, which knows no charge, relaxed 70 starts near this site and proposed 32 forms. Rough neutral single points, and then the relaxed states' orbitals, suggested which charges could be stable with the Fermi level between about -0.2 and 3.5 eV on HSE06's scale below. No charge past ±4 was tried, nor past ±2 in a cell that differs from the clean one only by an O atom or an added H. r²SCAN relaxed the likeliest forms, and some that were built by rule, with the charge +1, 0 or −1. In each charge that it held, it also relaxed any new form among the lowest two that another learned potential found from those forms and 32 or more distortions. That search had two rounds, whose starts and forms are counted together, repeats included. The second had more and other distortions, and handed up to twice as many forms to r²SCAN. HSE06 relaxed the lowest of them and further starts, with the charge +1, 0 or −1. Each charge's lowest state was then solved again, in every functional, with a free spin and a search for lower electronic states. A charge counts only if it stays at the defect. Its periodic images are removed by this study's own solution of Komsa and Pasquarello's model, with a Gaussian charge and a fitted dipole between layers of calculated permittivity, lined up at the far atoms. As a check, HSE06 relaxed each state again in a cell of twice the area, without that search. A layer's band edges are calculated apart, in the same functional on a k-mesh, and lined up by the potential at its inner atoms. They are the bulk material's, and lack a thin layer's confinement, though a monolayer's are those of the lone sheet. A crystal's have r²SCAN's shift from spin–orbit coupling, which nothing else has, and a glass's lie in the tails of its bands. No energy has vibrations or temperature.", "known_errors": "Against 10 measured levels of dangling bonds at Si and SiC under SiO₂, HSE06 was 0.58 eV off on average (28% of the gap). That failed our check, as it did no better between like cases than predicting no change. On Si its +1/0 levels were on average 0.31 eV too low (28%), and its 0/−1 levels 0.13 eV too high (12%). On SiC those of a C adatom over a second-layer C, which may not be the measured centre, were 2.01 eV too high (62%). On the hollow site, which was tried afterwards, its +1/0 level was 0.43 eV too low (13%), and its 0/−1 level 0.92 eV too high (28%). Against 46 measured levels of main-group defects in bulk crystals, placed in the middle of such stacks' channels, HSE06 gave a value for 43, and was 0.13 eV off on average (7% of the gap). That missed our marks, but beat predicting no change between like cases. Against 24 measured levels of transition metals placed likewise, HSE06 was 0.18 eV off on average (13% of the gap). That passed our check. Against 9 measured levels in insulators, which are less surely assigned, HSE06 gave a value for 7, and was 0.54 eV off on average (8% of the insulator's calculated gap), mostly too low. That missed our marks, but beat predicting no change between like cases. Against 36 measured valence offsets at insulators, HSE06 was 0.73 eV off on average (36% of their size), mostly too low. That missed our marks, but beat predicting no change between like cases. HSE06's isotropic hyperfine couplings were a median of 22% from 9 measured ones. That missed our marks, but beat predicting no change between like cases. A 4×4 k-mesh moved r²SCAN's formation energies of seven defects by up to 0.03 eV (about 1%) in a stack on Si that is 12 Å wide, and a Si vacancy's by 0.18 eV (about 5%) in one of 11 Å. The search for forms had one round unless the method says two, and it can miss a lower one, above all in a glass. After one round, a harder search put some charge over 0.1 eV lower in r²SCAN in 18 of 70 random defects, by 0.55 eV on average (19% of those formation energies) and up to 1.3. After two, a third round did so in 8 of 50 others, by 0.47 eV on average (23% of those formation energies) and up to 1.0. A state with fewer than two unpaired electrons had our DFT code's light search for lower electronic states, and its standard one lowered none of 180 such states. In 139 defects, VASP's r²SCAN levels on the same structures differed by 0.02 eV on average (0.8% of the first layer's HSE06 gap).", "notes": ["In HSE06's charge 0 the H is no atom or hydride, but still a proton on an anion, and each electron beyond charge +1 lies on the stack's own atoms beside it.", "In charge −1 it lies 0.4 Å into the amorphous Al₂SiO₅ from interface 1, the Ga face, (0001), of GaN under Al₂SiO₅.", "At a level outside the gap of GaN, one of the two charges would in time give its carrier to those bands. It stays at the defect here, since this thin cell's gap is wider or its own atoms hold it."], "conventions": "Edges, levels and orbitals count from each functional's own valence edge of GaN, where that layer comes nearest to the defect. A formation energy has the Fermi level there, and exchanges atoms with H₂ molecules. Atoms keep their numbers in the clean stack. The near atoms' places count from the defect's centre, with z across the layers. Each is at its periodic image nearest that, so a bond may cross the cell's edge. An IAO charge is an atom's charge in our DFT code's intrinsic atomic orbitals. A distortion includes any shift of whole layers against each other, which so small a cell can exaggerate.", "band_edges_eV": {"HSE06": {"GaN": {"valence": 0.0, "conduction": 3.21}, "amorphous Al₂SiO₅": {"valence": -0.78, "conduction": 4.93}}, "HISS": {"GaN": {"valence": 0.0, "conduction": 4.06}, "amorphous Al₂SiO₅": {"valence": -1.03, "conduction": 5.73}}, "TASK": {"GaN": {"valence": 0.0, "conduction": 3.11}, "amorphous Al₂SiO₅": {"valence": -0.62, "conduction": 5.9}}, "r²SCAN": {"GaN": {"valence": 0.0, "conduction": 2.36}, "amorphous Al₂SiO₅": {"valence": -0.51, "conduction": 4.1}}, "G₀W₀ from HSE06, in the bulk crystal, on HSE06's scale, with no like correction to the defect's levels": {"known_error": "G₀W₀'s edges aren't shown to be better than the hybrids'. It has no vertex terms or vibrations, its gap of Si is 1.41 eV, or 26% over the 1.12 measured at room temperature, and a start from r²SCAN made seven crystals' gaps 6 to 15% narrower.", "GaN": {"valence": -0.8, "conduction": 3.11}}}, "lowest held charges as the Fermi level rises through the gap of GaN": {"HSE06": ["+1", "−1"], "HISS": ["+1", "−1"], "TASK": ["+1", "−1"], "r²SCAN": ["+1", "−1"]}, "charge_transition_levels": [{"charges": "+1/0", "eV": {"HSE06": 3.31, "HISS": 3.88, "TASK": 2.78, "r²SCAN": 2.62}, "against GaN": {"over the conduction edge": ["HSE06", "r²SCAN"], "in the gap": ["HISS", "TASK"]}, "in_HSE06": {"both_charges_can_be_the_lowest": false, "mass_weighted_distortion_angstrom_root_u": 11.5, "note": "The two charges differ in their bonds, so the distortion and any relaxation energy include that rebonding, which may have a barrier.", "from the edges of GaN, eV": {"over_valence": 3.31, "under_conduction": -0.1}, "from the edges of amorphous Al₂SiO₅, eV": {"over_valence": 4.1, "under_conduction": 1.62}, "at the fixed atoms of charge 0": {"vertical_level_eV": 2.07, "relaxation_energy_eV": 1.24}, "eV in a cell of twice the area": 3.29}}, {"charges": "+1/−1", "eV": {"HSE06": 2.69, "HISS": 3.19, "TASK": 2.13, "r²SCAN": 2.07}, "against GaN": {"in the gap": ["HSE06", "HISS", "TASK", "r²SCAN"]}, "in_HSE06": {"both_charges_can_be_the_lowest": true, "mass_weighted_distortion_angstrom_root_u": 11.5, "note": "The two charges differ in their bonds, so the distortion and any relaxation energy include that rebonding, which may have a barrier.", "from the edges of GaN, eV": {"over_valence": 2.69, "under_conduction": 0.52}, "from the edges of amorphous Al₂SiO₅, eV": {"over_valence": 3.48, "under_conduction": 2.24}, "eV in a cell of twice the area": 2.67}}, {"charges": "0/−1", "eV": {"HSE06": 2.07, "HISS": 2.5, "TASK": 1.47, "r²SCAN": 1.52}, "against GaN": {"in the gap": ["HSE06", "HISS", "TASK", "r²SCAN"]}, "in_HSE06": {"both_charges_can_be_the_lowest": false, "mass_weighted_distortion_angstrom_root_u": 6.7, "note": "The two charges differ in their bonds, so the distortion and any relaxation energy include that rebonding, which may have a barrier.", "from the edges of GaN, eV": {"over_valence": 2.07, "under_conduction": 1.14}, "from the edges of amorphous Al₂SiO₅, eV": {"over_valence": 2.86, "under_conduction": 2.86}, "at the fixed atoms of charge −1": {"vertical_level_eV": 0.26, "relaxation_energy_eV": 1.81}, "eV in a cell of twice the area": 2.06}}], "U = E(q+1) + E(q−1) − 2E(q), in eV, by q": {"0": {"HSE06": -1.24, "HISS": -1.38, "TASK": -1.32, "r²SCAN": -1.1}}, "charge_states": [{"charge": "+1", "formation_energy_eV": {"HSE06": -1.24, "HISS": -1.72, "r²SCAN": -0.63}, "in_HSE06": {"net_spin_moment_mu_B": 0, "atoms": [{"atom": "H276", "bonds_angstrom": {"N122": 1.009}, "iao_charge": 0.27}, {"atom": "N122", "bonds_angstrom": {"H276": 1.009, "Ga137": 1.931, "Ga140": 1.932, "Ga107": 1.971}, "bond_angles_degrees": [99.7, 107.4, 108.3, 110.7, 112.1, 117.1], "iao_charge": -0.81, "iao_charge_in_the_clean_stack": -0.86}, {"atom": "Ga143", "bonds_angstrom": {"O158": 1.792, "N129": 1.949, "N125": 1.966, "O154": 2.065}, "bond_angles_degrees": [81.1, 100.2, 102.6, 108.2, 124.7, 141.3], "iao_charge": 1.0, "iao_charge_in_the_clean_stack": 0.95}, {"atom": "O154", "bonds_angstrom": {"Si238": 1.642, "Ga139": 1.915, "Ga143": 2.065}, "bond_angles_degrees": [85.3, 123.6, 140.7], "iao_charge": -0.81, "iao_charge_in_the_clean_stack": -0.85}, {"atom": "Al235", "bonds_angstrom": {"O157": 1.712, "O153": 1.786, "O203": 1.804, "O185": 1.823}, "bond_angles_degrees": [99.7, 106.1, 107.0, 108.9, 109.7, 124.7], "iao_charge": 1.35, "iao_charge_in_the_clean_stack": 1.32}, {"atom": "O219", "bonds_angstrom": {"Al261": 1.695, "Al178": 1.801}, "bond_angles_degrees": [132.7], "iao_charge": -0.92, "iao_charge_in_the_clean_stack": -0.91}, {"atom": "Al222", "bonds_angstrom": {"O263": 1.762, "O248": 1.808, "O216": 1.818, "O267": 1.845}, "bond_angles_degrees": [92.6, 97.3, 99.2, 105.6, 115.1, 142.1], "iao_charge": 1.38, "iao_charge_in_the_clean_stack": 1.36}], "new_bonds_angstrom": {"N122–H276": 1.01, "Ga143–O154": 2.06}, "broken_bonds_angstrom": {"N122–Ga143": 3.12, "O154–Al235": 2.74, "O219–Al222": 2.59}, "largest_move_of_a_host_atom_angstrom": {"within 5 Å": 0.93, "beyond": 0.28}, "included_correction_for_periodic_images_eV": 0.11, "near_atoms_angstrom": {"N125": [-0.11, -0.16, 0.37], "Ga110": [-0.06, -0.16, -1.63], "Ga136": [-1.5, 1.09, 0.96], "Ga143": [1.46, -0.46, 1.52], "Ga139": [-0.58, -2.04, 0.74], "H276": [1.94, 1.32, 0.42], "N98": [1.69, 0.32, -2.29], "N91": [-1.42, 1.06, -2.29], "O154": [0.12, -1.69, 2.48], "N121": [-1.0, 2.84, 0.27], "N94": [-0.5, -1.95, -2.3], "N129": [2.93, -1.08, 0.39], "N122": [2.18, 2.27, 0.18], "N135": [-3.23, 0.52, 0.32], "N124": [0.8, -3.28, 0.22], "N134": [-2.31, -2.53, 0.18], "Ga106": [-0.98, 2.85, -1.71], "Ga107": [2.15, 2.13, -1.79], "Ga137": [0.75, 3.41, 0.81], "O158": [2.32, 0.24, 2.93], "Si238": [-0.38, -1.46, 4.03], "Ga140": [3.96, 2.63, 0.85], "O157": [2.5, -3.26, 2.78], "Al235": [1.23, -3.84, 3.76], "O153": [0.11, -4.81, 2.76], "O203": [0.18, -2.81, 4.81], "O267": [2.77, 4.37, 5.04], "O185": [1.98, -4.91, 5.04], "O263": [1.37, 2.24, 7.3], "Al222": [2.42, 3.48, 6.61], "O248": [4.0, 2.63, 6.77], "O219": [0.18, 4.73, 7.0], "Al178": [1.73, -5.32, 6.93], "Al261": [-1.31, 4.47, 7.77], "O216": [2.57, 4.99, 7.6]}}, "change of HSE06's formation energy in a cell of twice the area, eV": 0.02, "higher_forms_without_the_electronic_search": {"HSE06": [{"eV_higher": 0.12, "net_spin_moment_mu_B": 0, "new_bonds_angstrom": {"N125–H276": 1.02}, "broken_bonds_angstrom": {"Ga110–N125": 3.04}}], "r²SCAN": [{"eV_higher": 0.1, "net_spin_moment_mu_B": 0, "new_bonds_angstrom": {"N125–H276": 1.02}, "broken_bonds_angstrom": {"Ga110–N125": 3.02}}, {"eV_higher": 0.15, "net_spin_moment_mu_B": 0, "new_bonds_angstrom": {"N125–H276": 1.01, "Ga143–O162": 2.25}, "broken_bonds_angstrom": {"N125–Ga143": 3.19}}, {"eV_higher": 0.37, "net_spin_moment_mu_B": 0, "new_bonds_angstrom": {"N122–H276": 1.02}, "broken_bonds_angstrom": {"Ga107–N122": 2.89}}, {"eV_higher": 0.41, "net_spin_moment_mu_B": 0, "new_bonds_angstrom": {"N121–H276": 1.01, "Ga136–H165": 1.7}, "broken_bonds_angstrom": {"N121–Ga136": 3.03}}, {"eV_higher": 0.72, "net_spin_moment_mu_B": 0, "new_bonds_angstrom": {"N98–H276": 1.02, "Ga114–H276": 1.87}, "broken_bonds_angstrom": {"N98–Ga114": 2.71}}]}}, {"charge": "0", "formation_energy_eV": {"HSE06": 2.08, "HISS": 2.17, "r²SCAN": 1.99}, "in_HSE06": {"net_spin_moment_mu_B": 1, "atoms": [{"atom": "H276", "bonds_angstrom": {"N125": 1.053, "Ga110": 1.931}, "bond_angles_degrees": [166.8], "iao_charge": 0.21}, {"atom": "Ga110", "bonds_angstrom": {"H276": 1.931, "N94": 1.933, "N98": 1.942, "N91": 1.948}, "bond_angles_degrees": [100.0, 101.3, 112.0, 113.5, 113.9, 114.6], "iao_charge": 0.59, "iao_charge_in_the_clean_stack": 0.85}, {"atom": "N125", "bonds_angstrom": {"H276": 1.053, "Ga136": 1.941, "Ga139": 1.962, "Ga143": 1.975}, "bond_angles_degrees": [90.5, 91.2, 94.2, 113.6, 118.2, 127.9], "iao_charge": -0.81, "iao_charge_in_the_clean_stack": -0.85}], "new_bonds_angstrom": {"Ga110–H276": 1.93, "N125–H276": 1.05}, "broken_bonds_angstrom": {"Ga110–N125": 2.97}, "largest_move_of_a_host_atom_angstrom": {"within 5 Å": 0.65, "beyond": 0.12}, "hirshfeld_spins": {"Ga110": 0.32, "N125": 0.15, "H276": 0.08, "N91": 0.07}, "hyperfine_couplings_MHz": [{"atom": "Ga110", "isotope": "Ga-69", "isotropic": 1768.2, "principal_values": [1665.2, 1665.3, 1974.1]}, {"atom": "H276", "isotope": "H-1", "isotropic": -53.4, "principal_values": [-91.7, -89.4, 20.7]}, {"atom": "N125", "isotope": "N-14", "isotropic": 63.6, "principal_values": [54.8, 54.9, 81.1]}, {"atom": "N91", "isotope": "N-14", "isotropic": 33.5, "principal_values": [30.1, 30.2, 40.2]}], "localised_orbitals": [{"eV": 2.39, "spin": "up", "filling": 1.0, "share_on_the_near_atoms": 0.85, "largest_shares": {"Ga110": 0.22, "H276": 0.22, "N125": 0.12, "N91": 0.08}}], "included_correction_for_periodic_images_eV": 0.0, "near_atoms_angstrom": {"H276": [0.0, 0.0, 0.0], "N125": [-0.05, -0.11, 1.05], "Ga110": [-0.04, -0.23, -1.92], "Ga136": [-1.53, 1.14, 1.13], "Ga143": [1.88, 0.29, 1.21], "Ga139": [-0.45, -2.03, 0.97], "N91": [-1.41, 1.07, -2.38], "N122": [2.16, 2.04, 0.32], "N98": [1.77, 0.3, -2.4], "N121": [-0.98, 2.82, 0.29], "N94": [-0.48, -2.04, -2.42], "N129": [3.03, -1.01, 0.32], "N135": [-3.19, 0.55, 0.33], "N134": [-2.18, -2.49, 0.22], "N124": [0.85, -3.25, 0.24], "Ga107": [2.16, 2.04, -1.67], "Ga106": [-0.95, 2.82, -1.69]}}, "change of HSE06's formation energy in a cell of twice the area, eV": -0.01, "higher_forms_without_the_electronic_search": {"HSE06": [{"eV_higher": 0.04, "net_spin_moment_mu_B": 1, "new_bonds_angstrom": {"N125–H276": 1.04, "Ga136–H276": 1.85}, "broken_bonds_angstrom": {"N125–Ga136": 2.87}}], "r²SCAN": [{"eV_higher": 0.06, "net_spin_moment_mu_B": 1, "new_bonds_angstrom": {"N125–H276": 1.04, "Ga136–H276": 1.84, "Al174–O251": 2.28}, "broken_bonds_angstrom": {"N125–Ga136": 2.87, "Al184–O251": 2.49}}, {"eV_higher": 0.19, "net_spin_moment_mu_B": 1, "new_bonds_angstrom": {"N121–H276": 1.01}, "broken_bonds_angstrom": {"N121–Ga136": 3.12}}, {"eV_higher": 0.44, "net_spin_moment_mu_B": 1}]}}, {"charge": "−1", "formation_energy_eV": {"HSE06": 4.15, "HISS": 4.67, "r²SCAN": 3.51}, "in_HSE06": {"net_spin_moment_mu_B": 0, "atoms": [{"atom": "H276", "bonds_angstrom": {"Ga136": 1.775}, "iao_charge": -0.24}], "new_bonds_angstrom": {"Ga136–H276": 1.77}, "largest_move_of_a_host_atom_angstrom": {"within 5 Å": 0.31, "beyond": 0.09}, "localised_orbitals": [{"eV": 0.73, "spin": "both", "filling": 1.0, "share_on_the_near_atoms": 0.84, "largest_shares": {"H276": 0.37, "O152": 0.1, "N125": 0.1, "O151": 0.1}}], "included_correction_for_periodic_images_eV": 0.13, "near_atoms_angstrom": {"N125": [-0.03, -0.22, 0.3], "Ga110": [-0.03, -0.2, -1.64], "Ga136": [-1.31, 1.1, 1.09], "Ga143": [1.74, 0.28, 1.05], "Ga139": [-0.43, -2.02, 0.83], "H276": [0.04, 1.43, 2.2], "N91": [-1.36, 1.05, -2.31], "N98": [1.74, 0.3, -2.32], "N122": [2.17, 2.06, 0.3], "N121": [-0.95, 2.87, 0.24], "N94": [-0.45, -1.99, -2.34], "N135": [-3.12, 0.56, 0.34], "N129": [3.04, -1.01, 0.29], "N134": [-2.2, -2.52, 0.21], "N124": [0.88, -3.29, 0.22], "Ga107": [2.17, 2.07, -1.66], "Ga106": [-0.93, 2.84, -1.69]}}, "change of HSE06's formation energy in a cell of twice the area, eV": -0.02, "higher_forms_without_the_electronic_search": {"r²SCAN": [{"eV_higher": 0.73, "net_spin_moment_mu_B": 0, "new_bonds_angstrom": {"Ga110–H276": 1.77, "Ga119–H276": 1.93, "Ga120–H276": 1.84}}, {"eV_higher": 0.77, "net_spin_moment_mu_B": 0, "new_bonds_angstrom": {"Ga106–H276": 1.87, "Ga107–H276": 1.85, "Ga110–H276": 1.76}}, {"eV_higher": 0.88, "net_spin_moment_mu_B": 0, "new_bonds_angstrom": {"Ga106–H276": 1.79, "Ga108–H276": 1.83, "Ga118–H276": 1.87}}, {"eV_higher": 1.41, "net_spin_moment_mu_B": 0, "new_bonds_angstrom": {"Ga110–H276": 1.92, "N125–H276": 1.06}, "broken_bonds_angstrom": {"Ga110–N125": 2.96}}, {"eV_higher": 1.55, "net_spin_moment_mu_B": 0, "new_bonds_angstrom": {"N125–H276": 1.05, "Ga143–H276": 1.87}, "broken_bonds_angstrom": {"N122–Ga143": 2.48, "N125–Ga143": 2.89}}]}}], "agreement_of_the_functionals": {"formation_energies_of_one_sign": "3 of 3"}, "run_times": ["r²SCAN relaxation in our DFT code, 27 runs (275 to 276 atoms): 99 to 599 s each on 16 vCPUs (AMD EPYC, Intel Xeon, Intel Xeon 6975P-C).", "search of the defect's forms with the learned potential PET-MAD, 2 runs (276 atoms): 490 to 567 s each on 16 vCPUs (AMD EPYC).", "r²SCAN single point with a search for lower states in our DFT code, 4 runs (275 to 276 atoms): 134 to 453 s each on 16 vCPUs (AMD EPYC, Intel Xeon).", "r²SCAN rough single points on the proposed forms in our DFT code, 5 runs (276 atoms): 120 to 318 s each on 16 vCPUs (AMD EPYC, Intel Xeon).", "relaxations with a learned potential, and not DFT, 6 runs (276 atoms): 5 to 21 s each on one shared H100.", "HSE06 relaxation in our DFT code, 4 runs (275 to 276 atoms): 352 to 674 s each on 16 vCPUs (AMD EPYC, Intel Xeon, Intel Xeon 6975P-C).", "HSE06 single point with a search for lower states in our DFT code (275 atoms): 43 s on one H200.", "HSE06 relaxation in our DFT code, 2 runs (276 atoms): 626 to 1,646 s each on 32 vCPUs (Intel Xeon).", "HSE06 single point with a search for lower states in our DFT code, 5 runs (276 atoms): 1,142 to 2,658 s each on 32 vCPUs (AMD EPYC, AMD EPYC 9755, Intel Xeon).", "HISS single point with a search for lower states in our DFT code, 3 runs (276 atoms): 1,063 to 1,689 s each on 32 vCPUs (AMD EPYC, Intel Xeon).", "HISS single point with a search for lower states in our DFT code (275 atoms): 75 s on one H100.", "TASK single point with a search for lower states in our DFT code, 4 runs (275 to 276 atoms): 131 to 648 s each on 16 vCPUs (AMD EPYC, AMD EPYC 9755, Intel Xeon).", "HSE06 relaxation in our DFT code (550 atoms): 34 s on one H200.", "HSE06 relaxation in our DFT code, 3 runs (551 atoms): 44 to 88 s each on one H100."]}